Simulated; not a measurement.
{"formula": "Ba2SiSe4", "space_group": "P2_1/m", "property": "orbital make-up of the electronic states", "method": {"name": "r²SCAN+rVV10, with Löwdin's projections of the states", "program": "our DFT code", "known_error": "In our tests on 61 crystals, our DFT code and VASP agreed within 0.05 eV on a centre and 1 point on a share nine times in ten, but another choice of orbitals often changes a share by 10 to 60% of itself, and typically moves a centre by 0.1 eV, or by 0.3 for an early metal's d and 0.7 for a metal's p."}, "notes": ["Our DFT code projects the states on free atoms' orbitals, made orthogonal by Löwdin's method, and our own script averages over energy, so counts and shares are approximate.", "A shell's centre is the mean energy of the middle 80% of its filled states, over all its element's atoms, and its marks are the means around their 10% and 90% points. Its count includes its share of the bonds, so a formally empty shell has one too.", "Energies are from the valence-band top, and states are counted down to −17 eV. A shell may have gaps between its marks, so its centre is a mean and needn't be a level. Weight in a distant band can pull a mark far out, and the centre too.", "The shares of the highest filled and the lowest empty state are means over any states that are degenerate with them. Those within 0.3 eV can differ, since a flatter band nearby can outweigh that state.", "The empty d shell of Ba is projected on for the shares, and not for the counts.", "The d shell of Ba is wide enough to take in part of the neighbours' states, so its weight in the filled states can be too high.", "These states are calculated without spin–orbit coupling, which would split Ba 5p and Se 4p.", "The remaining notes are on the crystal's structure and ground state.", "The gap in r²SCAN+rVV10 is typically 20 to 30% too narrow, by our tests."], "caution": "Some of these results are doubtful; see the notes after them.", "values": {"filled_shells": {"Ba 5p": {"electrons_per_atom": 6.0, "centre_eV": -12.42, "lower_mark_eV": -13.1, "upper_mark_eV": -11.6}, "Si 3p": {"electrons_per_atom": 2.3, "centre_eV": null, "lower_mark_eV": null, "upper_mark_eV": -3.0}, "Se 4p": {"electrons_per_atom": 5.0, "centre_eV": -1.75, "lower_mark_eV": -4.4, "upper_mark_eV": -0.5}}, "shares_within_0.3_eV_of_the_valence_band_top_percent": {"Se 4p": 92, "Ba 5d": 5, "Si 3p": 1, "the rest": 3}, "shares_within_0.3_eV_of_the_conduction_band_bottom_percent": {"Ba 5d": 34, "Se 4p": 22, "Si 3p": 5, "the rest": 40}, "shares_of_the_highest_filled_state_percent": {"Se 4p": 93, "Ba 5d": 3, "Si 3p": 1, "the rest": 3}, "shares_of_the_lowest_empty_state_percent": {"Se 4p": 27, "Ba 5d": 13, "Si 3p": 2, "the rest": 58}}, "structure": {"cell": {"a": 6.876, "b": 7.034, "c": 9.194, "beta": 109.22}, "sites": [["Ba", "2e", 0.2087, 0.25, 0.0415], ["Ba", "2e", 0.2951, 0.25, 0.5808], ["Si", "2e", 0.8004, 0.25, 0.2146], ["Se", "2e", 0.589, 0.25, 0.3596], ["Se", "2e", 0.6444, 0.25, 0.9534], ["Se", "4f", 0.011, 0.5051, 0.2768]], "relaxed_in": "r²SCAN+rVV10", "starting_structure": "a calculated one from the Materials Project"}, "ground_state": {"method": "r²SCAN+rVV10", "program": "our DFT code", "energy_above_hull_meV_per_atom": 0, "magnetic_order": "none"}, "notes_on_the_results": {"notes": ["Part of Si 3p lies far down, among the s bands, which pull its lower mark down to −12.6 eV, and can pull its centre too, which comes out at −5.87 eV, so neither is given as a value.", "The highest energy at which Ba 5p holds most of the states is −11.99 eV, with no empty range between that and the next filled states.", "The rest of the states lies in shells that aren't named, such as most elements' outer s, or in no orbital, as between the atoms. At the conduction-band bottom it is so large that the named shells are a poor description. Most metals' empty p shells aren't projected on, so their neighbours' counts and shares take in part of that weight.", "The remaining notes are on the crystal's structure and ground state.", "Learned potentials relaxed some other structures of this formula and put them higher, and DFT didn't calculate them, so one may still be lower."]}, "run_times": {"this_property": ["Our DFT code, r²SCAN+rVV10 single point with density of states, 2 runs (14 atoms, 48 k-points, 504-point k-mesh for the density of states): 56 to 72 s each on 16 vCPUs.", "Of these, the runs added for the analysis of the shells used 15 vCPU-minutes.", "Of these, the runs added for the analysis of the band edges used 19 vCPU-minutes."]}}